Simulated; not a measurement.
{"formula": "MnCO3", "space_group": "R-3c", "property": "relaxed structure and ground state", "method": {"name": "vdW-DF3-opt2", "program": "VASP 6.6.1", "in_general": "The crystal is relaxed with density functional theory in VASP, a plane-wave PAW code, using vdW-DF3-opt2, a nonlocal van der Waals functional, with spin. DFT starts from a learned potential's guess (PET-MAD or PET-OMat) where that lies near the starting structure, and from the starting structure too where the guess goes far. A few collinear magnetic orders are tried wherever a moment survives, and the relaxation keeps the starting symmetry unless such an order lowers it. All this is at 0 K, for perfectly ordered crystals, without zero-point energy, spin–orbit coupling or a Hubbard U. VASP gives the energies, forces and stresses, and our own optimiser moves the atoms and the cell, with the stress corrected for the finite cutoff.", "caveats": ["This functional's exchange is a GGA's, which makes a magnetic insulator's gap far too narrow, or closes it. In our test rev-vdW-DF2 gave NiCl₂ 1.0 eV, where HSE06 gave 4.2."]}, "notes": ["This functional's exchange is a GGA's, which makes a magnetic insulator's gap far too narrow, or closes it. In our test rev-vdW-DF2 gave NiCl₂ 1.0 eV, where HSE06 gave 4.2."], "structure": {"cell": {"a": 4.77, "c": 15.417}, "sites": [["Mn", "6b", 0, 0, 0], ["C", "6a", 0, 0, 0.25], ["O", "18e", 0.2716, 0, 0.25]], "relaxed_in": "vdW-DF3-opt2", "starting_structure": "a measured one from the Crystallography Open Database", "before_relaxation": {"space_group": "R-3c", "cell": {"a": 4.773, "c": 15.642}, "sites": [["Mn", "6b", 0, 0, 0], ["C", "6a", 0, 0, 0.25], ["O", "18e", 0.2695, 0, 0.25]]}}, "values": {"volume_Å3_per_atom": 10.13, "density_g_per_cm3": 3.77, "formation_energy_eV_per_atom": -1.544, "band_gap_eV": 2.13, "least_direct_gap_eV": 2.16, "magnetic_order": "antiferromagnetic", "net_spin_moment_μB_per_formula_unit": 0.0, "largest_atomic_spin_moment_μB": 4.14}, "measured": ["Measured at an unlisted temperature: a = 4.773 Å and c = 15.642 Å (Maslen et al., Acta Crystallographica B, 1995; COD 2101387). The relaxed volume is 1.6% smaller. In the measured cell, the relaxed fractional coordinates put every atom within 0.01 Å of its measured place."], "notes_on_the_results": {"notes": ["Relaxed MnCO₃: space group R-3c, 10 atoms in the primitive cell, 10.13 Å³ per atom, 3.77 g/cm³", "Neighbours: Mn has 6 O at 2.18 Å [MnO₆ octahedron]. C has 3 O at 1.30 Å. O has 1 C at 1.30 Å and 2 Mn at 2.18 Å. The shortest Mn–Mn distance is 3.77 Å.", "Formation energy: −1.544 eV per atom, from antiferromagnetic fcc Mn (space group Fm-3m, not its usual form), graphite (space group P6_3/mmc) and O₂ molecules.", "Magnetism: antiferromagnetic, with no net moment. Spins are opposed in all of the Mn–Mn pairs at 3.77 Å and in none at 4.77 Å. The spins form alternating (001) layers, 2.6 Å apart. The moments within atomic spheres, whose radii are about 0.4 of each atom's shortest bond and so grow with it, are Mn ±4.14 μB.", "This is the lowest state found from six collinear starts. On the structure relaxed from parallel spins, rougher runs with fewer k-points give the states these energies in meV per Mn, by the share of Mn–Mn pairs that are opposed: this order (all at 3.78 Å and none at 4.78 Å), −46; 2/3 at 3.78 Å and 2/3 at 4.78 Å, −33; half at 3.78 Å and 2/3 at 4.78 Å, −29; 1/3 at 3.78 Å and 2/3 at 4.78 Å, −26; parallel, 0. With each relaxed and with the full k-points, this state lies 47 meV per Mn below parallel spins. The list leaves out further states, from −24 up.", "Band gap (vdW-DF3-opt2): 2.13 eV, indirect, from the zone-boundary point k = (0.5, 0, 0.5) to the zone-boundary point k = (0, 0, 1.5). The least direct gap is 2.16 eV, at the zone-boundary point k = (0, 0, 1.5). Here k is in the reciprocal axes of the conventional cell."]}, "run_times": {"this_calculation": ["VASP, vdW-DF3-opt2 single point, 6 runs (10 atoms, spin-polarised): from 33 s (50 k-points, light settings) to 94 s (200 k-points) on 16 vCPUs, summing to 5.4 min.", "VASP, vdW-DF3-opt2 single point, 4 runs (20 atoms, spin-polarised, light settings): from 46 s (25 k-points) to 1.7 min (32 k-points) on 32 vCPUs, summing to 5.2 min.", "The learned potential PET-OMat, finite-difference Hessian to precondition DFT's relaxation, 2 runs (10 atoms): 11 to 15 s each on 4 vCPUs (Intel Xeon).", "VASP, vdW-DF3-opt2 relaxation, 2 runs (10 atoms, 4×4×4 k-mesh, spin-polarised, 3 steps): 85 s to 1.7 min each on 16 vCPUs (AMD EPYC).", "VASP, vdW-DF3-opt2 single point with band energies (10 atoms, 200 k-points, bands at 189 k-points, spin-polarised): 3.3 min on 16 vCPUs (Intel Xeon).", "Together these used 6.0 vCPU-hours."]}}